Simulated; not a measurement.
{"formula": "LaAlO3", "space_group": "R-3c", "property": "large polarons", "method": {"name": "r²SCAN, by Fröhlich's model and Feynman's solution of it, from the band masses, the Born charges and the vibrations at Γ", "program": "dft", "known_error": "In our tests on six simple semiconductors and halides, the electrons' coupling lay within 20% of the value that follows from measurements in five (listed by Devreese, arXiv:cond-mat/0004497) and was half of it in CuCl (whose measured phonon we took from memory), and holes, edges of d or f bands and compounds of Pb, Bi or Po weren't tested."}, "notes": ["Masses are in electron masses, at the polar phonons' energy from each band edge, and α is the Fröhlich coupling. The model leaves out short-range forces, which can trap a carrier whatever its α.", "Here k is in the reciprocal vectors of the cell that is given.", "The remaining notes are on the crystal's structure and ground state.", "The gap in r²SCAN is typically 20 to 30% too narrow, by our tests."], "structure": {"cell": {"a": 5.368, "c": 13.11}, "sites": [["La", "6a", 0, 0, 0.25], ["Al", "6b", 0, 0, 0], ["O", "18e", 0.4704, 0, 0.25]], "relaxed_in": "r²SCAN", "starting_structure": "a measured one from the Crystallography Open Database"}, "values": {"electron_frohlich_coupling": 2.34, "electron_polaron_binding_meV": 169, "electron_polaron_mass_m_e": 1.2, "hole_frohlich_coupling": 3.83, "hole_polaron_binding_meV": 283, "hole_polaron_mass_m_e": 5.6, "mean_longitudinal_polar_phonon_meV": 70}, "ground_state": {"method": "r²SCAN", "program": "dft", "energy_above_hull_meV_per_atom": 0, "magnetic_order": "none"}, "notes_on_the_results": {"notes": ["ε∞ is 4.40 and ε₀ is 26.9, and 1/ε∞ − 1/ε₀, as a mean over directions, is 0.190. The longitudinal polar modes that screen most lie between 34 and 90 meV.", "Electrons, at Γ: the conductivity mass is 0.75, and α uses ⟨√m⟩² = 0.75, over 2 bands. Summed over the polar modes, α is 2.34, and with a mean phonon of 70 meV the length √(ħ/2mω) is 8.5 Å. The polaron is bound by 169 meV, and its mass is 1.2. The bands' mixing, which is left out, would make the polaron heavier.", "Holes, at the zone-boundary point k = (0, 0.5, 1): the conductivity mass is 1.7, and α uses ⟨√m⟩² = 2.0. Summed over the polar modes, α is 3.83, and with a mean phonon of 70 meV the length √(ħ/2mω) is 5.2 Å. The polaron is bound by 283 meV, and its mass is 5.6. With the band's anisotropy, the coupling is taken to add to the polaron's mass as α = 4.60 would in a round band. By direction and band, the masses run from about 1.1 to 7.4 or more, so one mass stands for them only roughly. So heavy a carrier, with so short a length, may really be a small polaron, which this model doesn't describe. Another valley, 0.06 eV further from the gap, is left out."]}, "run_times": {"this_property": ["r²SCAN DFPT Γ-point phonons, permittivity and Born charges with their ground state (10 atoms, 108 k-points, 144-point k-mesh for the field's response in a reduced basis): 50 s on 16 vCPUs (AMD EPYC).", "r²SCAN single point with band energies, 5 runs (10 atoms, 108 k-points): from 2 s (bands at 8 k-points) to 9 s (bands at 105 k-points) on 4 vCPUs (AMD EPYC), summing to 23 s.", "Together these used 15 vCPU-minutes."]}}